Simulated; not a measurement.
{"formula": "LaBi3Ni4O12", "space_group": "P1", "property": "orbital make-up of the electronic states", "method": {"name": "r²SCAN+U (U = 2.4 eV on Ni), with Löwdin's projections of the states", "program": "our DFT code", "known_error": "In our tests on eleven compounds of Cr to Ni, VASP's U, which acts on other orbitals than our DFT code's, gave the d states 1 to 9 points more of the valence edge, in one made the lowest empty state another band's, and moved the d states' centre up by up to 0.4 eV and the anion's p down by up to 0.6 in the five where those were compared, while another choice of orbitals often changes a share by 10 to 60% of itself."}, "notes": ["Our DFT code projects the states on free atoms' orbitals, made orthogonal by Löwdin's method, and our own script averages over energy, so counts and shares are approximate.", "A shell's centre is the mean energy of the middle 80% of its filled states, over all its element's atoms, and its marks are the means around their 10% and 90% points. Its count includes its share of the bonds, so a formally empty shell has one too.", "What a shell has below the lowest energy that is counted, as in the 2s bands of N, O and F, is left out, so its count can be short.", "Energies are from the valence-band top, and states are counted down to −12 eV, or −17 for Bi 6s. A shell may have gaps between its marks, so its centre is a mean and needn't be a level. Weight in a distant band can pull a mark far out, and the centre too.", "The U lowers the filled states of the shell that it acts on and raises the empty ones, so these figures depend on its size.", "The shares of the highest filled and the lowest empty state are means over any states that are degenerate with them. Those within 0.3 eV can differ, since a flatter band nearby can outweigh that state.", "The rest of the states lies in shells that aren't named, such as most elements' outer s, or in no orbital, as between the atoms. Most metals' empty p shells aren't projected on, so their neighbours' counts and shares take in part of that weight.", "The d shell of La is wide enough to take in part of the neighbours' states, so its weight in the filled states can be too high.", "The f shell of La is empty in the free atom, so its count is mixed in from other states, and its weight in the filled states depends much on the projection.", "These states are calculated without spin–orbit coupling, which would split Bi 6p.", "The remaining notes are on the crystal's structure and ground state.", "In our tests on oxides of divalent Mn or Ni, the gap in r²SCAN with a U was mostly too narrow, by up to 1.8 eV.", "r²SCAN+U can choose the wrong magnetic order, or give one to a crystal that really has none."], "structure": {"cell": {"a": 5.378, "b": 5.646, "c": 7.785, "alpha": 91.7, "beta": 90.21, "gamma": 90.4}, "sites": [["La", "1a", 0.0048, -0.0038, -0.0022], ["Bi", "1a", 0.0214, 0.1122, 0.4763], ["Bi", "1a", 0.4842, 0.6263, 0.4996], ["Bi", "1a", 0.5298, 0.4982, 0.959], ["Ni", "1a", 0.0098, 0.5466, 0.2459], ["Ni", "1a", 0.0154, 0.5573, 0.7394], ["Ni", "1a", 0.5161, 0.0576, 0.2469], ["Ni", "1a", 0.5224, 0.0596, 0.7411], ["O", "1a", 0.1556, 0.5835, 0.9937], ["O", "1a", 0.2071, 0.8526, 0.3026], ["O", "1a", 0.2324, 0.8354, 0.6728], ["O", "1a", 0.3235, 0.3702, 0.3286], ["O", "1a", 0.3511, 0.3811, 0.6958], ["O", "1a", 0.4337, 0.1342, 0], ["O", "1a", 0.6216, 0.9824, 0.4897], ["O", "1a", 0.6919, 0.7078, 0.1632], ["O", "1a", 0.7074, 0.756, 0.8021], ["O", "1a", 0.8093, 0.2847, 0.8188], ["O", "1a", 0.8511, 0.216, 0.224], ["O", "1a", 0.8623, 0.5294, 0.4949]], "relaxed_in": "r²SCAN+U (U = 2.4 eV on Ni)", "starting_structure": "a calculated one from the Materials Project"}, "values": {"filled_shells": {"La 5d": {"electrons_per_atom": 1.2, "centre_eV": -3.44, "lower_mark_eV": -5.7, "upper_mark_eV": -1.3}, "La 4f": {"electrons_per_atom": 0.2, "centre_eV": -2.27, "lower_mark_eV": -4.9, "upper_mark_eV": -0.7}, "Bi 6s": {"electrons_per_atom": 1.4, "centre_eV": -9.06, "lower_mark_eV": -10.2, "upper_mark_eV": -2.6}, "Bi 6p": {"electrons_per_atom": 1.2, "centre_eV": -4.45, "lower_mark_eV": -5.9, "upper_mark_eV": -1.8}, "Ni 3d": {"electrons_per_atom": 8.2, "centre_eV": -2.89, "lower_mark_eV": -5.4, "upper_mark_eV": -1.0}, "O 2p": {"electrons_per_atom": 5.0, "centre_eV": -2.97, "lower_mark_eV": -5.7, "upper_mark_eV": -0.9}}, "shares_within_0.3_eV_of_the_valence_band_top_percent": {"O 2p": 69, "Ni 3d": 14, "Bi 6s": 11, "Bi 6p": 3, "the rest": 2}, "shares_within_0.3_eV_of_the_conduction_band_bottom_percent": {"O 2p": 62, "Bi 6s": 25, "Ni 3d": 6, "Bi 6p": 2, "La 5d": 1, "the rest": 5}, "shares_of_the_highest_filled_state_percent": {"O 2p": 66, "Ni 3d": 15, "Bi 6s": 13, "Bi 6p": 4, "the rest": 2}, "shares_of_the_lowest_empty_state_percent": {"O 2p": 59, "Bi 6s": 24, "Ni 3d": 6, "Bi 6p": 2, "La 5d": 2, "the rest": 7}}, "ground_state": {"method": "r²SCAN+U", "program": "our DFT code", "energy_above_hull_meV_per_atom": 36, "magnetic_order": "ferrimagnetic"}, "notes_on_the_results": {"notes": ["The remaining notes are on the crystal's structure and ground state.", "Its opposed Ni moments are equal, as in an antiferromagnet, and it counts as ferrimagnetic only because no symmetry relates their sites."]}, "run_times": {"this_property": ["Our DFT code, r²SCAN+U single point with density of states (20 atoms, 120 k-points, 770-point k-mesh for the density of states, spin-polarised): 7.2 min on 16 vCPUs (AMD EPYC)."]}}